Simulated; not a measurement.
{"formula": "Rb2BeGeSe4", "space_group": "Fddd", "property": "Bader charges", "method": {"name": "r²SCAN+rVV10, with Bader's analysis of the density", "program": "our DFT code", "known_error": "In our tests on over 100 crystals, our DFT code's and VASP's mean charges of an element differed by 0.01 e in the median, and by about 0.3 e at most, in perchlorates, where our DFT code's match a calculation with all the electrons."}, "notes": ["A Bader charge is not an oxidation state: in a salt it's usually smaller, and in an alloy it also counts how the atoms share the space.", "Our own script averages the atoms' charges, and gives any maximum of the density on a bond between two like atoms of a non-metal or metalloid to those atoms.", "The remaining notes are on the crystal's structure and ground state.", "The gap in r²SCAN+rVV10 is typically 20 to 30% too narrow, by our tests."], "structure": {"origin_choice": 2, "cell": {"a": 5.843, "b": 13.455, "c": 24.11}, "sites": [["Rb", "16g", 0.125, 0.125, 0.3056], ["Be", "8a", 0.125, 0.125, 0.125], ["Ge", "8b", 0.125, 0.125, 0.625], ["Se", "32h", 0.1157, 0.2812, 0.4275]], "relaxed_in": "r²SCAN+rVV10", "starting_structure": "a calculated one from the Alexandria database"}, "values": {"mean_charges_e": {"Rb": 0.83, "Be": 1.63, "Ge": 1.07, "Se": -1.09}, "mean_basin_volumes_Å3": {"Rb": 29.8, "Be": 2.4, "Ge": 15.0, "Se": 40.0}}, "ground_state": {"method": "r²SCAN+rVV10", "program": "our DFT code", "energy_above_hull_meV_per_atom": 29, "magnetic_order": "none"}, "run_times": {"this_property": ["Our DFT code, r²SCAN+rVV10 single point with Bader charges (16 atoms, 80 k-points): 16 s on 16 vCPUs (Intel Xeon)."]}}